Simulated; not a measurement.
{"formula": "NH4La(C2O4)2", "space_group": "P2_1/c", "property": "electric field gradients and quadrupole couplings", "method": {"name": "r²SCAN+rVV10", "program": "dft", "known_error": "In our tests on 74 crystals, 83 quadrupole couplings of various elements lay typically 10% from the measured ones, and within 25% four times in five, though small ones can be far off."}, "notes": ["The gradients are for atoms at rest. Vzz is the tensor's principal value of largest size. A coupling is the size of eQVzz/h, for the isotope's tabulated quadrupole moment Q (Stone, IAEA, INDC(NDS)-0833, 2021). A site's number counts its element's sites in the structure's order.", "Our tests had no ²H, and no ¹⁴N in a molecule. Where water or a CH₃, NH₃ or NH₄ group turns, a measured coupling is an average, and can be far smaller.", "The remaining notes are on the crystal's structure and ground state.", "The gap in r²SCAN+rVV10 is typically 20 to 30% too narrow, by our tests."], "values": {"sites": {"N": {"Vzz_1e21_V_per_m2": 0.78, "asymmetry": 0.49, "Vzz_axis": "towards a neighbouring H", "isotope": "14N", "quadrupole_coupling_size_MHz": 0.388, "highest_NQR_line_MHz": 0.338}, "H1": {"Vzz_1e21_V_per_m2": 2.88, "asymmetry": 0.02, "isotope": "2H", "quadrupole_coupling_size_MHz": 0.199, "highest_NQR_line_MHz": 0.15}, "H2": {"Vzz_1e21_V_per_m2": 2.62, "asymmetry": 0.02, "isotope": "2H", "quadrupole_coupling_size_MHz": 0.181, "highest_NQR_line_MHz": 0.137}, "H3": {"Vzz_1e21_V_per_m2": 2.69, "asymmetry": 0.01, "isotope": "2H", "quadrupole_coupling_size_MHz": 0.186, "highest_NQR_line_MHz": 0.14}, "H4": {"Vzz_1e21_V_per_m2": 3.15, "asymmetry": 0.01, "isotope": "2H", "quadrupole_coupling_size_MHz": 0.218, "highest_NQR_line_MHz": 0.164}, "La": {"Vzz_1e21_V_per_m2": 9.73, "asymmetry": 0.33, "isotope": "139La", "quadrupole_coupling_size_MHz": 48.4, "highest_NQR_line_MHz": 10.3}, "C1": {"Vzz_1e21_V_per_m2": 3.8, "asymmetry": 0.3}, "C2": {"Vzz_1e21_V_per_m2": 3.69, "asymmetry": 0.25}, "C3": {"Vzz_1e21_V_per_m2": 3.88, "asymmetry": 0.26}, "C4": {"Vzz_1e21_V_per_m2": 3.67, "asymmetry": 0.24}, "O1": {"Vzz_1e21_V_per_m2": -11.8, "asymmetry": 0.44, "isotope": "17O", "quadrupole_coupling_size_MHz": 7.3, "highest_NQR_line_MHz": 2.12}, "O2": {"Vzz_1e21_V_per_m2": -12.6, "asymmetry": 0.45, "isotope": "17O", "quadrupole_coupling_size_MHz": 7.78, "highest_NQR_line_MHz": 2.25}, "O3": {"Vzz_1e21_V_per_m2": -11.4, "asymmetry": 0.61, "isotope": "17O", "quadrupole_coupling_size_MHz": 7.06, "highest_NQR_line_MHz": 1.99}, "O4": {"Vzz_1e21_V_per_m2": -11.9, "asymmetry": 0.47, "isotope": "17O", "quadrupole_coupling_size_MHz": 7.36, "highest_NQR_line_MHz": 2.12}, "O5": {"Vzz_1e21_V_per_m2": -11.0, "asymmetry": 0.6, "isotope": "17O", "quadrupole_coupling_size_MHz": 6.83, "highest_NQR_line_MHz": 1.93}, "O6": {"Vzz_1e21_V_per_m2": -11.5, "asymmetry": 0.57, "isotope": "17O", "quadrupole_coupling_size_MHz": 7.14, "highest_NQR_line_MHz": 2.03}, "O7": {"Vzz_1e21_V_per_m2": -12.5, "asymmetry": 0.47, "isotope": "17O", "quadrupole_coupling_size_MHz": 7.72, "highest_NQR_line_MHz": 2.22}, "O8": {"Vzz_1e21_V_per_m2": -13.0, "asymmetry": 0.41, "isotope": "17O", "quadrupole_coupling_size_MHz": 8.04, "highest_NQR_line_MHz": 2.34}}}, "structure": {"cell": {"a": 5.452, "b": 15.59, "c": 8.844, "beta": 89.61}, "sites": [["N", "4e", 0.0867, 0.1311, 0.318], ["H", "4e", 0.0202, 0.6343, 0.2772], ["H", "4e", 0.0165, 0.6059, 0.0938], ["H", "4e", 0.1446, 0.1919, 0.3475], ["H", "4e", 0.2372, 0.0933, 0.2991], ["La", "4e", 0.4265, 0.5988, 0.6866], ["C", "4e", 0.0943, 0.0297, 0.9623], ["C", "4e", 0.3302, 0.7254, 0.3863], ["C", "4e", 0.4005, 0.5279, 0.0394], ["C", "4e", 0.4323, 0.2374, 0.5435], ["O", "4e", 0.042, 0.0648, 0.8399], ["O", "4e", 0.2383, 0.7342, 0.7785], ["O", "4e", 0.2463, 0.6573, 0.4427], ["O", "4e", 0.241, 0.561, 0.9563], ["O", "4e", 0.2954, 0.0379, 0.0307], ["O", "4e", 0.3445, 0.2238, 0.9317], ["O", "4e", 0.3465, 0.1706, 0.6022], ["O", "4e", 0.4169, 0.5357, 0.1806]], "relaxed_in": "r²SCAN+rVV10", "starting_structure": "a calculated one from the Materials Project"}, "ground_state": {"method": "r²SCAN+rVV10", "program": "dft", "energy_above_hull_meV_per_atom": 50, "magnetic_order": "none"}, "notes_on_the_results": {"notes": ["By Löwdin's projections, N's p orbital along the axis of Vzz holds 1.39 electrons, and the two across it 1.42 each on average. These counts move charge from anions to cations, so they compare only between sites with like neighbours, and to about 0.03 electron. In our tests an imbalance of under 0.2 electron followed the gradient poorly."]}, "run_times": {"this_property": ["r²SCAN+rVV10 single point with electric field gradients (72 atoms, 56 k-points): 38 s on 16 vCPUs (AMD EPYC).", "r²SCAN+rVV10 single point (72 atoms, 56 k-points): 55 s on 16 vCPUs (AMD EPYC).", "Together these used 25 vCPU-minutes."]}}